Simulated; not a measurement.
{"formula": "Sr2LaTi2O7", "space_group": "Cm", "property": "relaxed structure and formation energy", "method": {"name": "r²SCAN+U (U = 1.4 eV on Ti)", "program": "dft", "known_error": "On oxides and halides with a U in our tests, it missed measured formation enthalpies by 0.03 eV per atom and volumes by 1% on average. Its competing phases and elements may have used any of our builds. Put on one zero, their energies agreed within 0.13 meV per atom in nine of ten, but about one magnetic run in fifty ended in another state."}, "notes": ["A learned potential took the relaxation's first steps, and DFT finished it. No distortion of lower symmetry was looked for, except any that an order of spins or orbitals brings, so the crystal may be unstable against one.", "The hull is built from a list of measured and predicted phases of these elements, in the same method. Most of those were relaxed by a learned potential and then loosely by DFT, which in a few left the potential's cell as it was.", "The energies of the metals with a U, and of O₂, F₂ and Cl₂, each have a shift that is fitted to measured formation enthalpies.", "The states at the Fermi level are averaged over about 0.1 eV.", "A label such as Sr1 counts that element's sites, in the structure's order.", "The formation energy is relative to fcc Sr (ferromagnetic in r²SCAN, unlike the real metal; the moments lower that metal by about 8 meV per Sr atom), double hcp La, Ti's fitted energy and O₂'s fitted energy.", "Our list of phases has no other structure of this formula, so none was compared.", "r²SCAN+U can choose the wrong magnetic order, or give one to a crystal that really has none.", "A U can give moments to a compound with one d electron that really has none, as it does the metal SrVO₃, and VO₂, whose ions really pair.", "With a U, an order of the d orbitals can distort a crystal far more than it really does."], "caution": "Some of these results are doubtful; see the notes after them.", "structure": {"cell": {"a": 20.804, "b": 3.92, "c": 7.88, "beta": 100.92}, "sites": [["Sr", "2a", 0, 0, 0], ["Sr", "2a", 0.0001, 0, 0.5015], ["Sr", "2a", 0.1775, 0, 0.0882], ["Sr", "2a", 0.1775, 0, 0.5907], ["La", "2a", 0.8102, 0, 0.4058], ["La", "2a", 0.8101, 0, 0.9059], ["Ti", "2a", 0.4001, 0, 0.2006], ["Ti", "2a", 0.4, 0, 0.7009], ["Ti", "2a", 0.5925, 0, 0.7969], ["Ti", "2a", 0.593, 0, 0.2972], ["O", "2a", 0.0915, 0, 0.2964], ["O", "2a", 0.092, 0, 0.7967], ["O", "2a", 0.2974, 0, 0.1471], ["O", "2a", 0.2973, 0, 0.6515], ["O", "2a", 0.392, 0, 0.4484], ["O", "2a", 0.3933, 0, 0.9456], ["O", "2a", 0.4918, 0, 0.2476], ["O", "2a", 0.4925, 0, 0.7458], ["O", "2a", 0.5915, 0, 0.0409], ["O", "2a", 0.592, 0, 0.5522], ["O", "2a", 0.6969, 0, 0.8495], ["O", "2a", 0.6978, 0, 0.3492], ["O", "2a", 0.8922, 0, 0.1967], ["O", "2a", 0.8932, 0, 0.6974]], "relaxed_in": "r²SCAN+U (U = 1.4 eV on Ti)", "before_relaxation": {"source": "a calculated one, made by putting other elements into a structure from the Materials Project or the Crystallography Open Database and relaxing it with the learned potential PET-OMat", "space_group": "I4mm", "cell": {"a": 3.956, "c": 20.44}, "sites": [["Sr", "2a", 0, 0, 0], ["Sr", "2a", 0, 0, 0.1778], ["La", "2a", 0, 0, 0.3667], ["Ti", "2a", 0, 0, 0.5849], ["Ti", "2a", 0, 0, 0.7783], ["O", "2a", 0, 0, 0.4804], ["O", "2a", 0, 0, 0.6834], ["O", "2a", 0, 0, 0.8808], ["O", "4b", 0, 0.5, 0.085], ["O", "4b", 0, 0.5, 0.2844]]}}, "values": {"formation_energy_eV_per_atom": -3.45, "energy_above_hull_meV_per_atom": 6, "band_gap_eV": 0.0, "states_at_fermi_level_per_eV_per_atom": 0.06, "unenhanced_sommerfeld_coefficient_mJ_per_K2_per_mol_of_atoms": 0.14, "density_g_per_cm3": 5.49, "volume_Å3_per_atom": 13.15, "magnetic_order": "ferromagnetic", "kind_of_order_is_decided_in_this_method": false, "net_moment_μB_per_formula_unit": 1.0, "dimensions_of_bonding": 3, "is_polar": true, "nearest_neighbours_Å": {"Ti–O": 1.87, "La–O": 2.3, "Sr–O": 2.45}, "neighbours": {"Sr1 and Sr2": "12 O at 2.71 to 2.96 Å [SrO₁₂ cuboctahedron]", "Sr3 and Sr4": "9 O at 2.45 to 2.82 Å", "La1": "9 O (1 at 2.30 and 8 at 2.58 to 2.80 Å)", "La2": "9 O at 2.31 to 2.78 Å", "Ti1, Ti2 and Ti3": "6 O at 1.87 to 2.13 Å [TiO₆ octahedron, uneven bonds, angles 85 to 95°]", "Ti4": "6 O at 1.96 to 2.14 Å [TiO₆ octahedron]", "O1, O2, O7, O8, O9 and O10": "2 Ti at 1.87 to 2.07 Å (178 to 180° apart) and 4 Sr at 2.62 to 2.79 Å", "O3 and O4": "1 Ti at 2.10 Å, 1 Sr at 2.45 Å and 4 La at 2.78 to 2.80 Å", "O5, O6, O13 and O14": "2 Ti at 1.96 to 1.99 Å (170 to 172° apart), 2 La at 2.58 to 2.60 Å and 2 Sr at 2.93 to 2.96 Å", "O11 and O12": "1 Ti at 2.13 to 2.14 Å, 1 La at 2.30 to 2.31 Å and 4 Sr at 2.80 to 2.82 Å"}, "shortest_distances_of_other_pairs_Å": {"Sr–Ti": 3.27, "La–Ti": 3.33, "Sr–Sr": 3.62, "Sr–La": 3.87, "La–La": 3.92, "Ti–Ti": 3.92}, "lowest_mixture_of_other_formulas": [{"formula": "Sr2TiO4", "space_group": "I4/mmm", "share_of_atoms": 0.583, "formation_energy_eV_per_atom": -3.37, "structure_is_from": "the Materials Project"}, {"formula": "LaTiO3", "space_group": "Pnma", "share_of_atoms": 0.417, "formation_energy_eV_per_atom": -3.576, "structure_is_from": "the Materials Project"}], "energy_above_that_mixture_meV_per_atom": 6}, "notes_on_the_results": {"notes": ["Opposed spins lay about as low or lower in the rougher runs, and that order may not have been relaxed in the structure by which parallel spins then gained, so the kind of order isn't decided.", "The crystal's structure is within 0.1 Å of space group I4mm.", "The crystal's relaxation began in space group I4mm with 12 atoms in the primitive cell, and didn't keep that symmetry.", "Through their 12 O, Sr1 and Sr2 each share faces with 5 Sr, 1 La and 8 Ti, and corners with 8 Sr and 4 La. Through their 9 O, Sr3 and Sr4 each share faces with 5 Sr and 4 Ti, edges with 4 La, and corners with 8 Sr and 1 Ti. Through its 9 O, each La shares faces with 1 Sr, 4 La and 4 Ti, edges with 4 Sr, and corners with 4 Sr, 4 La and 1 Ti. Through their 6 O, Ti1 and Ti2 each share faces with 4 Sr and 4 La, and corners with 1 Sr and 5 Ti (Ti–O–Ti 170 to 180°). Through their 6 O, Ti3 and Ti4 each share faces with 8 Sr, and corners with 1 La and 5 Ti (Ti–O–Ti 178 to 180°).", "Occupations of the d shells' natural orbitals, out of 1 for each spin, with U = 1.4 eV on Ti: Ti3, majority 0.46, 0.28, 0.26, 0.25, 0.17 and minority 0.27, 0.24, 0.16, 0.14, 0.12; Ti4, majority 0.84, 0.26, 0.21, 0.14, 0.13 and minority 0.24, 0.21, 0.13, 0.12, 0.09; Ti2, majority 0.34, 0.28, 0.27, 0.26, 0.20 and minority 0.27, 0.26, 0.15 × 2, 0.13; Ti1, majority 0.46, 0.28, 0.25, 0.23, 0.16 and minority 0.27, 0.25, 0.15 × 2, 0.12.", "The electrons with a U may settle in several states, and this is the lowest that a search found in this cell. The orbitals with a U have less symmetry than the starting structure, and the atoms were free to follow.", "Its Fermi level lies about 1.2 eV above a gap of about 2.0 eV, with 2 electrons between them for every 24 atoms.", "The crystal comes out as a metal with its U, which suits insulators: a U favours moments, and an order of charges or orbitals that would open a gap can be missed."]}, "run_times": {"relaxation_and_ground_state": ["r²SCAN+U single point, 4 runs (12 atoms): from 12 s (243 k-points, light settings) to 30 s (200 k-points, spin-polarised, light settings) on 4 vCPUs (AMD EPYC), summing to 84 s.", "r²SCAN+U single point, 11 runs (spin-polarised): from 16 s (24 atoms, 100 k-points, light settings) to 11 min (48 atoms, 180 k-points) on 16 vCPUs (AMD EPYC), summing to 23 min.", "r²SCAN+U search for the lowest filling of the orbitals, 2 runs (spin-polarised, light settings): 87 s (48 atoms, 5 k-points) and 3.0 min (12 atoms, 25 k-points) on 4 vCPUs (AMD EPYC).", "r²SCAN+U single point, 2 runs (12 atoms, spin-polarised): 45 s (64 k-points) and 54 s (243 k-points, light settings) on 4 vCPUs (AMD EPYC).", "r²SCAN+U single point, 4 runs (spin-polarised, light settings): from 53 s (48 atoms, 12 k-points) to 11 min (48 atoms, 50 k-points) on 16 vCPUs (AMD EPYC), summing to 17 min.", "r²SCAN+U relaxation, 4 runs (spin-polarised): from 24 s (12 atoms, 256 k-points, 6 steps) to 12 min (48 atoms, 80 k-points, 7 steps) on 16 vCPUs (AMD EPYC), summing to 26 min.", "r²SCAN+U relaxation, 2 runs (48 atoms, spin-polarised, 6 steps): 6.9 min (80 k-points) and 18 min (180 k-points) on 16 vCPUs (AMD EPYC).", "r²SCAN+U single point, 2 runs (spin-polarised): 63 s (48 atoms, 12 k-points, light settings) and 96 s (24 atoms, 360 k-points) on 16 vCPUs (AMD EPYC).", "r²SCAN+U single point with band energies, 3 runs (24 atoms, 360 k-points, spin-polarised): from 89 s (bands at 15 k-points) to 3.0 min (bands at 225 k-points) on 16 vCPUs (AMD EPYC), summing to 6.2 min.", "Together these used 27 vCPU-hours."]}}